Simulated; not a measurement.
{"step": "Si–H → bare Si + H in a nearby bond, in a cell of charge −1", "site": "a dangling bond on Si, backed by three Si (a model of the Pb1 centre)", "place": "1.0 Å into the Si from interface 1, Si(001) under SiO₂", "stack": "SiO₂ on Si(001) (model 3)", "series": ["H that leaves one passivated site, to end in a nearby bond (at H109, a dangling bond on Si, backed by three Si (a model of the Pb1 centre)) in a stack of SiO₂ on Si(001) (model 3), by the charge", "the step X–H → bare X + H in a nearby bond, in a cell of charge −1 (X is the site's own atom), at the dangling bonds in a stack of SiO₂ on Si(001) (model 3)", "X–H → bare X + H in a nearby bond, in a cell of charge −1 (X is the site's own atom), at the dangling bond that H109 leaves in a stack of SiO₂ on Si(001) (model 3), and in stacks of the same bonding, by the channel's share of Ge"], "model": "The clean cell has 208 atoms and is 10.9 × 10.9 Å in the plane. It repeats 18 Å of Si and 12 Å of amorphous SiO₂, with no vacuum. In the plane the Si has r²SCAN's lattice constant (a = 5.444 Å). The film is one small, fully bonded network of about 2.2 g/cm³, which stands in for the glass. The channel's atoms with one, two and three bonds to O number 2, 5 and 2 at interface 1, and 2, 5 and 0 at interface 2. The cell is one of 48 networks that were annealed by switching bonds under a model of springs, with six H atoms on chosen sorts of site. The learned potential PET-MAD relaxed the lowest, and r²SCAN chose among eight for a low energy, a clean gap, a small field in the channel and a usual density. The cell was aged until 47 anneals and pushes with PET-MAD proposed nothing that r²SCAN put 0.01 eV lower. r²SCAN then relaxed its atoms and its period. A real interface has many local structures, and this is only one. The disorder of so small a cell leaves a built-in field of about 0.5 V/nm in the film, in HSE06, which shifts its levels with depth.", "method": "Plane-wave PAW DFT in our DFT code, with waves that fade out about a cutoff of 510 eV and end at 561, the one k-point (¼, ¼, ¼) and 0.01 eV of Gaussian smearing. A model of springs sketched routes for this step, with its possible partners and the sides from which they meet. A learned potential followed those, and proposed 4 routes. The meta-GGA r²SCAN took a single point at each one's top, and relaxed the ends of each, with all atoms free in a fixed lattice. It ran a climbing-image nudged elastic band of five inner images on 1 of them. The screened hybrid HSE06 then relaxed that route's ends and band again. The values in the double range-separated hybrid HISS are single points on HSE06's structures. A charge's periodic images are removed by this study's own solution of Komsa and Pasquarello's model for layered dielectrics. A band edge is the bulk's in the same functional, lined up by the potential in its layer. Every functional's start, top and end were solved with a search for lower electronic states. This is one step at one site of one model, and another mechanism can be lower. The energies have no vibrations, tunnelling or temperature.", "known_errors": "Against 10 measured activation energies of H₂'s reaction with dangling bonds and of the H's loss, with zero-point terms, HSE06 was 0.35 eV off on average (16% of their size). That missed our marks, but beat predicting no change between like cases. The others' mean misses were: HISS 0.36 eV (17%), r²SCAN 0.39 eV (18%). At the Si and Ge of a channel, its barriers counted from H₂ in the gas were on average 0.33 eV too low (21%), and its energies to free an H atom 0.48 eV too high (18%). Some of the measured barriers count from H₂ dissolved in the oxide, which could move that first error by 0.1 eV (6%) either way. Those are all in Si, SiGe, SiC or SiO₂, and no other material's, passivant's or step's energy was checked. This stack's HSE06 barrier for holes from Si into amorphous SiO₂, as a mean over its interfaces, is 0.69 eV (15%) under the median of 4 laboratories' measurements. This stack's HSE06 barrier for electrons from the valence edge of Si into amorphous SiO₂, as a mean over its interfaces, is 0.55 eV (13%) under the median of 2 laboratories' measurements. In 162 cases drawn at random, a wider search from another seed found a top over 0.1 eV lower in r²SCAN for 11, by up to 1.05 eV (65% of its barrier). In 124 cases, VASP's r²SCAN barrier on the same structures differed by 0.01 eV on average (0.9%).", "notes": ["In HSE06 and r²SCAN H209 ends on Si85 alone, and not midway in a bond.", "In HSE06, HISS and r²SCAN the start has an electron in the stack's own bands, or on atoms further from the site. Its energy then may depend on this thin cell, so no barrier or reaction energy uses it."], "conventions": "The reaction energy is the end's less the start's. Each is this route's own local minimum, with the reactants or the products side by side, and their lowest form can lie well under it. Atoms keep their numbers in the clean stack, but for added ones and the site's own H, which follow those, and z runs across the layers. Each near atom is given in one periodic image, so a bond may cross the cell's edge. An IAO charge is an atom's charge in our DFT code's intrinsic atomic orbitals. This thin cell's gap is wider than the bulk's, so it can hold a carrier on atoms that it would leave in a thick layer.", "bonds_in_HSE06": {"broken": ["Si102–H209"], "formed": ["Si85–H209"]}, "reverse_barrier_eV": {"HSE06": 0.23, "HISS": 0.27, "r²SCAN": 0.23}, "eV over the neutral passivated site alone and an electron at the conduction edge of Si": {"top": {"HSE06": 2.46, "HISS": 2.66, "r²SCAN": 2.49}, "end": {"HSE06": 2.24, "HISS": 2.39, "r²SCAN": 2.26}}, "paths": {"HSE06": {"distance_along_it_angstrom": [0.0, 0.65, 1.23, 1.9, 2.56, 3.19, 3.89], "uncorrected_energy_eV": [0.0, 0.1, 0.32, 0.75, 1.66, 2.12, 1.91], "lengths_angstrom": {"Si85–H209": [4.66, 4.3, 3.9, 3.33, 2.76, 2.1, 1.62], "Si94–H209": [3.22, 3.1, 2.97, 2.8, 2.64, 2.58, 2.64], "Si102–H209": [1.47, 1.46, 1.46, 1.5, 1.67, 2.23, 2.7]}}, "r²SCAN": {"distance_along_it_angstrom": [0.0, 0.73, 1.62, 2.4, 3.18, 3.64, 4.02], "uncorrected_energy_eV": [0.0, 0.12, 0.53, 1.34, 2.09, 1.92, 1.88], "lengths_angstrom": {"Si85–H209": [4.69, 4.28, 3.6, 2.89, 2.06, 1.64, 1.62], "Si94–H209": [3.23, 3.09, 2.87, 2.64, 2.53, 2.56, 2.62], "Si102–H209": [1.48, 1.46, 1.47, 1.58, 2.18, 2.57, 2.72]}}}, "hydrogen's_vibrations_in_r²SCAN": {"moving_atoms_with_all_others_held": ["H209"], "harmonic_modes_per_cm": {"start": [607, 666, 2244], "top": ["591i", 566, 699], "end": [655, 877, 1409]}, "zero_point_energy_to_add_eV": {"barrier": {"H": -0.14, "D": -0.099}, "reverse_barrier": {"H": -0.104, "D": -0.074}, "reaction_energy": {"H": -0.036, "D": -0.025}}}, "rates": {"about": "Estimates as (kT/h) exp(−barrier/kT), with any zero-point term above, and with no entropy or tunnelling. They are for atoms that already lie as at that end, so the supply of a reactant isn't in them. A barrier under 0.15 eV has none, nor has a path with no top between its ends, or an end that is held or that lies over a dip. The isotope ratio is from the harmonic partition functions of the modes above. An error of 0.1 eV is a factor of 18 at 125 °C, and of 6 at 400 °C.", "reverse at 125 °C": {"log10_per_second": {"HISS": 10.8}, "rate_over_that_with_D_for_every_moving_H": 2.4}, "reverse at 400 °C": {"log10_per_second": {"HISS": 11.9}, "rate_over_that_with_D_for_every_moving_H": 1.7}}, "electrons_in_HSE06": {"gap of Si, eV": 1.13, "start": {"iao_charges": {"H209": -0.07, "Si102": -0.01, "Si85": 0.0, "Si94": -0.12}, "hirshfeld_spins": {"Si40": 0.02, "Si46": 0.02, "Si55": 0.02, "Si56": 0.02}}, "top": {"iao_charges": {"H209": -0.29, "Si102": -0.11, "Si85": 0.05, "Si94": -0.1}, "hirshfeld_spins": {"Si102": 0.49}, "localised orbitals over the valence edge of Si": [{"eV": 0.19, "spin": "down", "filling": 1.0, "largest_shares": {"H209": 0.27, "Si94": 0.07, "Si102": 0.07, "Si77": 0.04}}, {"eV": 0.62, "spin": "up", "filling": 1.0, "largest_shares": {"Si102": 0.25, "H209": 0.16, "Si97": 0.06, "Si94": 0.04}}]}, "end": {"iao_charges": {"H209": -0.23, "Si102": -0.11, "Si85": 0.08, "Si94": -0.12}, "hirshfeld_spins": {"Si102": 0.56}, "localised orbitals over the valence edge of Si": [{"eV": 0.24, "spin": "down", "filling": 1.0, "largest_shares": {"Si77": 0.21, "H209": 0.15, "Si85": 0.07, "Si94": 0.06}}, {"eV": 0.31, "spin": "up", "filling": 1.0, "largest_shares": {"Si102": 0.16, "Si77": 0.14, "H209": 0.09, "Si94": 0.06}}]}}, "ends_in_HSE06": {"start": [{"atom": "H209", "bonds_angstrom": {"Si102": 1.475}}, {"atom": "Si102", "bonds_angstrom": {"H209": 1.475, "Si91": 2.33, "Si97": 2.334, "Si94": 2.342}, "bond_angles_degrees": [100.7, 108.7, 109.6, 111.0, 113.0, 113.3]}, {"atom": "Si85", "bonds_angstrom": {"Si80": 2.35, "Si94": 2.362, "Si95": 2.392, "Si77": 2.393}, "bond_angles_degrees": [104.8, 105.4, 107.6, 108.4, 113.6, 116.8]}, {"atom": "Si94", "bonds_angstrom": {"Si86": 2.337, "Si102": 2.342, "Si101": 2.344, "Si85": 2.362}, "bond_angles_degrees": [100.7, 104.0, 107.6, 112.0, 114.9, 116.1]}], "end": [{"atom": "H209", "bonds_angstrom": {"Si85": 1.622}}, {"atom": "Si102", "bonds_angstrom": {"Si91": 2.316, "Si94": 2.317, "Si97": 2.327}, "bond_angles_degrees": [107.7, 110.0, 113.1]}, {"atom": "Si85", "bonds_angstrom": {"H209": 1.622, "Si80": 2.331, "Si94": 2.338, "Si95": 2.343}, "bond_angles_degrees": [79.4, 81.5, 87.0, 111.0, 114.2, 129.5]}, {"atom": "Si94", "bonds_angstrom": {"Si102": 2.317, "Si86": 2.322, "Si101": 2.33, "Si85": 2.338}, "bond_angles_degrees": [102.3, 102.5, 105.3, 110.1, 116.9, 118.5]}]}, "near_atoms_in_HSE06_angstrom": {"start": {"H209": [1.45, -1.05, 2.03], "Si85": [-1.27, -0.94, -1.74], "Si102": [1.86, -1.45, 0.68], "Si94": [0.14, -2.43, -0.57], "Si95": [-2.48, 0.66, -0.43], "Si103": [-1.34, 2.03, 1.19], "Si88": [1.42, 1.69, -1.75], "Si91": [2.86, 0.29, -0.51], "O152": [-0.7, -0.64, 2.85], "Si96": [0.0, 3.08, -0.44], "Si80": [0.08, 0.35, -3.16], "Si125": [-0.27, 0.92, 3.07], "O191": [1.31, 1.34, 2.89], "Si123": [-1.94, -1.69, 2.8], "O171": [-1.49, -3.09, 2.13], "Si101": [-0.98, -3.94, 0.83], "Si77": [-2.68, -2.33, -3.09], "Si86": [1.36, -3.79, -2.02], "Si97": [3.45, -3.08, 1.17], "Si81": [4.21, -1.05, -1.86], "O144": [0.1, -5.08, 1.35], "O197": [2.94, -3.81, 2.52], "O107": [3.69, -4.25, 0.07], "O108": [4.97, -2.49, 1.16], "Si138": [2.67, -3.85, 4.1], "O177": [3.3, -2.5, 4.69]}, "top, those over 0.1 Å from the start": {"H209": [0.0, 0.0, 0.0], "Si85": [-1.15, -0.84, -1.55], "Si102": [1.69, -1.3, 0.63], "O152": [-0.62, -0.72, 2.88], "Si77": [-2.61, -2.24, -3.0], "Si97": [3.33, -2.94, 1.19], "O107": [3.58, -4.11, 0.08], "O108": [4.88, -2.41, 1.19]}, "end, those over 0.1 Å from the start": {"H209": [-0.03, 0.13, -0.42], "Si85": [-1.0, -0.69, -1.42], "Si95": [-2.55, 0.74, -0.4], "Si77": [-2.56, -2.21, -2.98]}}, "run_times": ["r²SCAN relaxation in our DFT code (208 atoms): 37 s on 16 vCPUs (AMD EPYC).", "r²SCAN single point with a search for lower states in our DFT code, 4 runs (208 atoms): 67 to 198 s each on 16 vCPUs (AMD EPYC, AMD EPYC 9755, Intel Xeon 6975P-C).", "sketches of the reaction's routes from a model of springs: 3 s on 2 vCPUs (AMD EPYC).", "searches for saddles and their ends with a learned potential, and not DFT (208 atoms): 35 s on one shared H100.", "r²SCAN single point in our DFT code, 4 runs (208 atoms): 46 to 92 s each on 16 vCPUs (AMD EPYC, Intel Xeon, Intel Xeon 6975P-C).", "r²SCAN relaxation of a reaction's end in our DFT code, 8 runs (208 atoms): 186 to 549 s each on 16 vCPUs (AMD EPYC 9755, Intel Xeon).", "r²SCAN elastic band in our DFT code (208 atoms): 957 s on 16 vCPUs (AMD EPYC).", "HSE06 relaxation in our DFT code (208 atoms): 17 s on one H200.", "HSE06 single point with a search for lower states in our DFT code (208 atoms): 27 s on one H200.", "HSE06 relaxation of a reaction's end in our DFT code, 2 runs (208 atoms): 546 to 949 s each on 16 vCPUs (Intel Xeon).", "HSE06 elastic band in our DFT code (208 atoms): 9,757 s on 32 vCPUs (Intel Xeon).", "HSE06 single point with a search for lower states in our DFT code, 3 runs (208 atoms): 822 to 1,363 s each on 16 vCPUs (AMD EPYC, Intel Xeon).", "HISS single point with a search for lower states in our DFT code, 3 runs (208 atoms): 840 to 874 s each on 16 vCPUs (AMD EPYC).", "HISS single point with a search for lower states in our DFT code (208 atoms): 50 s on one H200.", "r²SCAN displacements of hydrogen in our DFT code, 3 runs (208 atoms): 256 to 434 s each on 16 vCPUs (AMD EPYC, Intel Xeon)."]}